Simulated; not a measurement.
{"material": "amorphous Ga₀.₉Sn₀.₁O₁.₅₅ on GaN", "family": "amorphous insulators on GaN and silicon carbide", "design": {"channel": "GaN", "host": "Ga", "guest": "Sn", "share": 0.1, "nitrogen": 0}, "what": "one cell of amorphous Ga₀.₉Sn₀.₁O₁.₅₅", "formula": "Ga44Sn5O76", "method": "Quenched from the melt with the learned potential PET-MAD, which also gave the vibrations, and relaxed with its cell in r²SCAN (our DFT code). The gap with vibrations is from one snapshot, so its difference from the gap at rest is noisy. A gap is at Γ. It passes over one filled level for every 20 anions, and up to as many empty ones that are spread over fewer than ten atoms. The optical permittivity is from r²SCAN in VASP.", "check_against_measurements": {"summary": "Barriers for holes were compared with 18 photoemission values from three groups, mostly of simple oxides on GaN. A change of insulator within one group's values was 0.63 eV off, against 1.03 eV for predicting no change, but among the metal oxides alone it was hardly better than predicting no change. Barriers for electrons failed the same check (1.6 eV off, no better than no change), and oxynitrides, the interface's own dipole and the other properties are unchecked.", "properties": {"barrier for holes": {"bar": "missed, with an error in a change of 0.63 eV, where 0.5 was allowed and predicting no change gives 1.03", "least_change_taken_as_resolved": "0.65 eV"}}, "failed": {"barrier for electrons": "an error in a change of 1.63 eV, against a bar of 0.50 and 1.60 for predicting no change"}}, "known_limit": "Against 12 measured cases on GaN and SiC, ten of this method's conduction edges were within about 0.8 eV, as often high as low. MgO's was about 3 eV too low, and that of an oxide of Al and Ti 1.5 eV too high. So a change in the barrier for electrons between insulators was no better than predicting none.", "caveats": ["By our own rule, a cell is partly crystallised if its cations' strongest Bragg peak is over half a perfect crystal's. Glassy ones have 0.15 to 0.4 of it, and some lie between.", "The hybrid's gaps of these glasses can miss those of real films by about 2 eV either way. Silica's is 9.9 eV against a measured 8.9 (Afanas'ev and Stesmans, 2000), and MgO's barriers on GaN are 2.3 eV for holes and 0.1 for electrons, against a measured 1.2 and 2.8 (Supardan and colleagues, 2019)."], "quench_ps": 13.8, "partly_crystallised": false, "density_g_cm3": 5.176, "optical_permittivity_zz": 3.517, "gap_ev": {"r2scan": 2.379, "hse06": 3.49, "dielectric_dependent_pbe0": 4.564, "dielectric_dependent_pbe0_with_vibrations": 4.501}, "cations": {"Ga": {"anions_around": 4.568, "median_bond_angstrom": 1.888}, "Sn": {"anions_around": 5.6, "median_bond_angstrom": 2.051}}, "largest_force_left_ev_angstrom": 0.041, "structure_from_learned_potential": {"lattice_angstrom": [[11.596, 0.0, 0.0], [0.0, 11.596, 0.0], [0.0, 0.0, 11.596]], "sites_fractional": [["Ga", 0.5134, 0.5239, 0.7044], ["O", 0.4308, 0.6137, 0.8098], ["O", 0.0723, 0.562, 0.801], ["O", 0.6812, 0.5376, 0.7175], ["Ga", 0.9785, 0.6417, 0.8976], ["Ga", 0.3398, 0.7852, 0.4262], ["O", 0.4965, 0.4216, 0.2618], ["Ga", 0.0167, 0.9001, 0.4599], ["Ga", 0.0359, 0.5244, 0.6472], ["Ga", 0.2723, 0.0529, 0.431], ["Ga", 0.8226, 0.0452, 0.6116], ["O", 0.9793, 0.1567, 0.067], ["O", 0.1771, 0.9949, 0.1499], ["O", 0.5441, 0.0196, 0.3795], ["O", 0.3349, 0.2261, 0.0788], ["Ga", 0.6867, 0.0782, 0.1183], ["Ga", 0.2501, 0.131, 0.1757], ["O", 0.1668, 0.2276, 0.5006], ["Ga", 0.2809, 0.9727, 0.8882], ["Ga", 0.205, 0.8255, 0.6753], ["O", 0.1608, 0.0674, 0.9309], ["Ga", 0.781, 0.3351, 0.1531], ["O", 0.3846, 0.41, 0.9492], ["O", 0.6555, 0.8255, 0.8949], ["O", 0.3943, 0.0417, 0.1654], ["O", 0.9247, 0.002, 0.9317], ["O", 0.5972, 0.4702, 0.926], ["Sn", 0.6038, 0.3752, 0.3789], ["O", 0.3764, 0.0777, 0.5453], ["O", 0.7442, 0.0759, 0.8243], ["O", 0.529, 0.0887, 0.6916], ["O", 0.2616, 0.2253, 0.7414], ["O", 0.8178, 0.905, 0.6856], ["Ga", 0.7875, 0.1479, 0.3851], ["O", 0.9828, 0.8868, 0.1367], ["O", 0.5238, 0.232, 0.4266], ["O", 0.8847, 0.5534, 0.3934], ["O", 0.9348, 0.1579, 0.6381], ["O", 0.9187, 0.2319, 0.4163], ["Ga", 0.4643, 0.136, 0.0409], ["Ga", 0.7754, 0.604, 0.0808], ["O", 0.4238, 0.5903, 0.1198], ["O", 0.7415, 0.9201, 0.0966], ["Ga", 0.1586, 0.2179, 0.8709], ["Ga", 0.7373, 0.4698, 0.8524], ["Ga", 0.436, 0.5638, 0.9609], ["Sn", 0.7999, 0.9048, 0.8675], ["Ga", 0.2299, 0.3385, 0.6233], ["Ga", 0.7777, 0.6675, 0.3517], ["Ga", 0.5682, 0.6549, 0.4689], ["O", 0.1196, 0.5894, 0.5247], ["O", 0.2727, 0.4996, 0.6767], ["O", 0.1341, 0.2367, 0.2256], ["O", 0.7198, 0.6744, 0.5123], ["O", 0.9248, 0.392, 0.1337], ["O", 0.2027, 0.7479, 0.8121], ["Ga", 0.2949, 0.5684, 0.528], ["O", 0.3228, 0.6344, 0.3731], ["O", 0.4019, 0.0731, 0.8725], ["Ga", 0.2452, 0.5891, 0.8038], ["Ga", 0.476, 0.1374, 0.2935], ["O", 0.815, 0.3297, 0.8227], ["O", 0.7085, 0.117, 0.5248], ["O", 0.7578, 0.2093, 0.0526], ["O", 0.2483, 0.7507, 0.159], ["Ga", 0.2854, 0.3765, 0.0642], ["Ga", 0.9389, 0.3046, 0.71], ["O", 0.1487, 0.3306, 0.9904], ["Ga", 0.2176, 0.7359, 0.9932], ["Ga", 0.5652, 0.8749, 0.3188], ["O", 0.2925, 0.4069, 0.482], ["O", 0.0605, 0.7001, 0.0206], ["O", 0.9579, 0.8067, 0.3495], ["O", 0.5562, 0.2177, 0.9285], ["Sn", 0.8664, 0.173, 0.9229], ["O", 0.901, 0.0106, 0.472], ["Ga", 0.0449, 0.5684, 0.3862], ["O", 0.8984, 0.4246, 0.5985], ["Ga", 0.923, 0.7823, 0.6765], ["Ga", 0.8872, 0.3887, 0.4333], ["O", 0.5689, 0.1758, 0.1724], ["Sn", 0.2029, 0.3313, 0.3548], ["Sn", 0.8434, 0.8938, 0.2365], ["O", 0.7851, 0.0581, 0.2564], ["O", 0.4995, 0.7929, 0.4381], ["Ga", 0.7775, 0.5453, 0.5905], ["O", 0.2634, 0.9639, 0.7278], ["Ga", 0.6063, 0.8355, 0.0492], ["Ga", 0.024, 0.7323, 0.1756], ["O", 0.1059, 0.6261, 0.2569], ["Ga", 0.5058, 0.3483, 0.8669], ["O", 0.6283, 0.5984, 0.3279], ["Ga", 0.2796, 0.603, 0.22], ["O", 0.4996, 0.8448, 0.1773], ["O", 0.2508, 0.4408, 0.2086], ["O", 0.2649, 0.5881, 0.9636], ["O", 0.7178, 0.8233, 0.3301], ["Ga", 0.544, 0.1051, 0.5287], ["O", 0.7054, 0.4741, 0.1431], ["O", 0.2913, 0.7454, 0.5708], ["Ga", 0.3276, 0.8936, 0.1643], ["O", 0.3048, 0.9139, 0.3456], ["O", 0.7413, 0.2912, 0.3041], ["O", 0.9085, 0.6326, 0.6409], ["O", 0.0543, 0.8414, 0.6062], ["Ga", 0.3626, 0.0972, 0.7062], ["O", 0.0838, 0.3705, 0.6768], ["O", 0.4932, 0.3685, 0.7145], ["O", 0.9196, 0.777, 0.8358], ["Ga", 0.5798, 0.0823, 0.8453], ["O", 0.8585, 0.6899, 0.1909], ["O", 0.1194, 0.0205, 0.4523], ["Ga", 0.563, 0.5511, 0.1859], ["O", 0.3155, 0.8633, 0.9917], ["O", 0.0046, 0.2267, 0.8378], ["O", 0.4718, 0.5678, 0.5546], ["O", 0.7203, 0.4206, 0.4894], ["Ga", 0.0263, 0.1481, 0.5019], ["O", 0.3163, 0.1719, 0.3267], ["Ga", 0.0497, 0.0128, 0.049], ["Ga", 0.0413, 0.2959, 0.1096], ["O", 0.6353, 0.677, 0.0853], ["O", 0.5768, 0.016, 0.0023], ["O", 0.8409, 0.5657, 0.94], ["O", 0.049, 0.4096, 0.3803]]}, "structure_after_r2scan": {"lattice_angstrom": [[11.599, 0.244, 0.14], [0.244, 11.945, -0.161], [0.14, -0.161, 11.303]], "sites_fractional": [["Ga", 0.5171, 0.5228, 0.7041], ["O", 0.4289, 0.6084, 0.8146], ["O", 0.0724, 0.5747, 0.8055], ["O", 0.6824, 0.5377, 0.7204], ["Ga", 0.9723, 0.6522, 0.9074], ["Ga", 0.336, 0.7806, 0.4256], ["O", 0.5019, 0.4235, 0.2746], ["Ga", 0.0175, 0.913, 0.4634], ["Ga", 0.0342, 0.5325, 0.652], ["Ga", 0.274, 0.0482, 0.4305], ["Ga", 0.82, 0.0681, 0.6243], ["O", 0.9789, 0.1648, 0.0638], ["O", 0.1669, 0.9986, 0.1576], ["O", 0.5435, 0.0128, 0.3706], ["O", 0.3343, 0.2214, 0.0797], ["Ga", 0.7043, 0.0724, 0.1019], ["Ga", 0.2472, 0.1255, 0.1709], ["O", 0.168, 0.2351, 0.5], ["Ga", 0.2796, 0.9661, 0.8934], ["Ga", 0.1985, 0.8293, 0.6784], ["O", 0.1553, 0.0627, 0.9335], ["Ga", 0.7813, 0.327, 0.1565], ["O", 0.3812, 0.4104, 0.9518], ["O", 0.6477, 0.7995, 0.8994], ["O", 0.3896, 0.0303, 0.1448], ["O", 0.8964, 0.0116, 0.9429], ["O", 0.5949, 0.4675, 0.9337], ["Sn", 0.6036, 0.3546, 0.3842], ["O", 0.3773, 0.0708, 0.5447], ["O", 0.7663, 0.1388, 0.7714], ["O", 0.5307, 0.0905, 0.6848], ["O", 0.2666, 0.2218, 0.7426], ["O", 0.8116, 0.9225, 0.7014], ["Ga", 0.7986, 0.1363, 0.3777], ["O", 0.9816, 0.8883, 0.1261], ["O", 0.5125, 0.2229, 0.4174], ["O", 0.8825, 0.5607, 0.4031], ["O", 0.9329, 0.1818, 0.622], ["O", 0.9209, 0.234, 0.3961], ["Ga", 0.4565, 0.1278, 0.0204], ["Ga", 0.7839, 0.5907, 0.1001], ["O", 0.4205, 0.5892, 0.1302], ["O", 0.728, 0.899, 0.0956], ["Ga", 0.1594, 0.2088, 0.8717], ["Ga", 0.738, 0.4792, 0.8605], ["Ga", 0.4305, 0.559, 0.9676], ["Sn", 0.7768, 0.9018, 0.8894], ["Ga", 0.2313, 0.3403, 0.6277], ["Ga", 0.7701, 0.6683, 0.3564], ["Ga", 0.5607, 0.6565, 0.4754], ["O", 0.12, 0.5867, 0.5255], ["O", 0.2748, 0.4977, 0.6789], ["O", 0.1361, 0.238, 0.2267], ["O", 0.7099, 0.6758, 0.5213], ["O", 0.9212, 0.3892, 0.151], ["O", 0.2016, 0.7498, 0.8143], ["Ga", 0.2939, 0.5646, 0.5272], ["O", 0.324, 0.6322, 0.3729], ["O", 0.3984, 0.061, 0.8802], ["Ga", 0.244, 0.5915, 0.8057], ["Ga", 0.4751, 0.1222, 0.2792], ["O", 0.8322, 0.3496, 0.8358], ["O", 0.7062, 0.1218, 0.5166], ["O", 0.7556, 0.2136, 0.0451], ["O", 0.2324, 0.7566, 0.1687], ["Ga", 0.2819, 0.3667, 0.0639], ["Ga", 0.9446, 0.3156, 0.7117], ["O", 0.1467, 0.3251, 0.9902], ["Ga", 0.211, 0.7392, 0.9893], ["Ga", 0.5645, 0.8657, 0.3227], ["O", 0.2946, 0.4045, 0.4815], ["O", 0.0597, 0.7031, 0.029], ["O", 0.981, 0.819, 0.3404], ["O", 0.5435, 0.2175, 0.9174], ["Sn", 0.8701, 0.1801, 0.9131], ["O", 0.8962, 0.0166, 0.475], ["Ga", 0.0412, 0.5672, 0.3867], ["O", 0.9006, 0.4364, 0.6004], ["Ga", 0.914, 0.7956, 0.6857], ["Ga", 0.8912, 0.3897, 0.433], ["O", 0.5645, 0.1431, 0.1469], ["Sn", 0.2053, 0.3315, 0.3549], ["Sn", 0.8414, 0.8775, 0.2296], ["O", 0.7977, 0.046, 0.2411], ["O", 0.4929, 0.794, 0.4453], ["Ga", 0.7834, 0.5565, 0.5932], ["O", 0.267, 0.9592, 0.7291], ["Ga", 0.6044, 0.7992, 0.0558], ["Ga", 0.0612, 0.7549, 0.191], ["O", 0.1073, 0.6181, 0.2552], ["Ga", 0.5081, 0.3536, 0.8663], ["O", 0.6217, 0.6163, 0.3269], ["Ga", 0.2751, 0.5969, 0.2205], ["O", 0.4954, 0.8358, 0.1787], ["O", 0.2539, 0.4353, 0.2115], ["O", 0.263, 0.5929, 0.9699], ["O", 0.7205, 0.8275, 0.3431], ["Ga", 0.5445, 0.1014, 0.5182], ["O", 0.7098, 0.4666, 0.1562], ["O", 0.2825, 0.7431, 0.5709], ["Ga", 0.3214, 0.8914, 0.1661], ["O", 0.3039, 0.9083, 0.3447], ["O", 0.7245, 0.2603, 0.2918], ["O", 0.9063, 0.6466, 0.6477], ["O", 0.0477, 0.8497, 0.6117], ["Ga", 0.3656, 0.0883, 0.7101], ["O", 0.0857, 0.3812, 0.6845], ["O", 0.5056, 0.3713, 0.7098], ["O", 0.9106, 0.7855, 0.85], ["Ga", 0.6162, 0.1165, 0.8145], ["O", 0.8523, 0.6916, 0.2032], ["O", 0.1199, 0.0277, 0.4583], ["Ga", 0.5623, 0.5443, 0.1949], ["O", 0.3106, 0.8566, 0.9949], ["O", 0.0113, 0.2165, 0.825], ["O", 0.4689, 0.5658, 0.5554], ["O", 0.7273, 0.4206, 0.4749], ["Ga", 0.0299, 0.1617, 0.4925], ["O", 0.3165, 0.1581, 0.3221], ["Ga", 0.0391, 0.0177, 0.0541], ["Ga", 0.0399, 0.296, 0.1141], ["O", 0.6357, 0.6535, 0.0905], ["O", 0.6543, 0.0273, 0.9414], ["O", 0.8424, 0.5702, 0.9477], ["O", 0.0488, 0.4119, 0.3818]]}, "run_times": ["r²SCAN and HSE06 on the channel's crystal in our DFT code (4 atoms): 11 s on 16 vCPUs (Intel Xeon).", "melt, quench and vibrations of the glass with PET-MAD, 6 runs (125 atoms): 1,411 to 2,891 s each on 4 vCPUs (AMD EPYC, Intel Xeon).", "r²SCAN relaxation of the glass in our DFT code, 6 runs (125 atoms): 175 to 700 s each on 16 vCPUs (Intel Xeon).", "levels of the glass in our DFT code, once with HSE06 and twice with dielectric-dependent PBE0, 6 runs (125 atoms): 685 to 1,066 s each on 16 vCPUs (Intel Xeon).", "melt and quench of the insulator on the channel with PET-MAD, 10 runs (307 atoms): 1,466 to 2,590 s each on 16 vCPUs (AMD EPYC).", "r²SCAN relaxation of the stack in our DFT code, 10 runs (397 atoms): 302 to 937 s each on 16 vCPUs (AMD EPYC, Intel Xeon)."]}